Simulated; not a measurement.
{"formula": "Rb4Sc3PaSe8", "space_group": "R-3m", "property": "orbital make-up of the electronic states", "method": {"name": "r²SCAN+rVV10, with Löwdin's projections of the states", "program": "our DFT code", "known_error": "In our tests on 61 crystals, our DFT code and VASP agreed within 0.05 eV on a centre and 1 point on a share nine times in ten, but another choice of orbitals often changes a share by 10 to 60% of itself, and typically moves a centre by 0.1 eV, or by 0.3 for an early metal's d and 0.7 for a metal's p."}, "notes": ["Our DFT code projects the states on free atoms' orbitals, made orthogonal by Löwdin's method, and our own script averages over energy, so counts and shares are approximate.", "A shell's centre is the mean energy of the middle 80% of its filled states, over all its element's atoms, and its marks are the means around their 10% and 90% points. Its count includes its share of the bonds, so a formally empty shell has one too.", "Energies are from the Fermi level, and states are counted down to −12 eV, or −17 for Rb 4p, Sc 3d, Pa 6d and Se 4p. A shell may have gaps between its marks, so its centre is a mean and needn't be a level. Weight in a distant band can pull a mark far out, and the centre too.", "In reality the 5f states of Pa are much changed by spin–orbit coupling and by correlation, which are left out, so their figures are only a rough guide.", "Densities of states are of both spins, and are converged to about 5%, except beside narrow peaks and in dips. Those at the Fermi level are averaged over about 0.1 eV, so beside a steep edge they take in its tail.", "The empty d shell of Rb isn't projected on, though those of Ca, Sr and Ba are. So the other atoms' figures take in part of that weight, and can read up to about a fifth higher than they would beside one of those three.", "The rest of the states lies in shells that aren't named, such as most elements' outer s, or in no orbital, as between the atoms. Most metals' empty p shells aren't projected on, so their neighbours' counts and shares take in part of that weight.", "The d shells of Sc and Pa are wide enough to take in part of the neighbours' states, so their weight in the filled states and at the Fermi level can be too high.", "These states are calculated without spin–orbit coupling, which would split Rb 4p and Se 4p.", "The remaining notes are on the crystal's structure and ground state.", "Few compounds of Pa have been made, so a missing competing phase is likelier than usual.", "A partly filled 5f shell has several states in r²SCAN, and a calculation can end in one that is up to 0.1 eV per atom above the lowest, with another gap and another ranking of the magnetic orders.", "r²SCAN+rVV10 can give a metal moments that are too large, or that the real one lacks, and can choose the wrong order."], "caution": "The crystal's structure or ground state is in some doubt; see the notes after the results.", "values": {"filled_shells": {"Rb 4p": {"electrons_per_atom": 6.0, "centre_eV": -12.86, "lower_mark_eV": -13.4, "upper_mark_eV": -12.6}, "Sc 3d": {"electrons_per_atom": 1.6, "centre_eV": null, "lower_mark_eV": null, "upper_mark_eV": -1.2}, "Pa 6d": {"electrons_per_atom": 2.5, "centre_eV": null, "lower_mark_eV": null, "upper_mark_eV": -2.5}, "Pa 5f": {"electrons_per_atom": 1.9, "centre_eV": -1.45, "lower_mark_eV": -3.8, "upper_mark_eV": -0.3}, "Se 4p": {"electrons_per_atom": 4.9, "centre_eV": -3.88, "lower_mark_eV": -5.1, "upper_mark_eV": -2.8}}, "states_at_the_fermi_level_per_eV_per_atom": 0.58, "mean_states_per_eV_per_atom_in_ranges_from_the_fermi_level": {"−1.5 to 0 eV": 0.086, "−0.3 to 0 eV": 0.22, "0 to 0.3 eV": 0.62, "0 to 1.5 eV": 1.11}, "shares_at_the_fermi_level_percent": {"Sc 3d": 48, "Pa 5f": 27, "Pa 6d": 11, "Se 4p": 5, "the rest": 9}, "states_at_the_fermi_level_per_eV_per_atom_of_its_element": {"Sc 3d": 1.49, "Pa 6d": 1.03, "Pa 5f": 2.46, "Se 4p": 0.057}}, "structure": {"cell": {"a": 8.122, "c": 23.663}, "sites": [["Rb", "3a", 0, 0, 0], ["Rb", "9e", 0.5, 0, 0], ["Sc", "9d", 0.5, 0, 0.5], ["Pa", "3b", 0, 0, 0.5], ["Se", "6c", 0, 0, 0.229], ["Se", "18h", 0.1609, 0.8391, 0.102]], "relaxed_in": "r²SCAN+rVV10", "starting_structure": "a calculated one from the Alexandria database"}, "ground_state": {"method": "r²SCAN+rVV10", "program": "our DFT code", "energy_above_hull_meV_per_atom": 20, "magnetic_order": "ferromagnetic", "kind_of_order_is_decided_in_this_method": false}, "notes_on_the_results": {"notes": ["Part of Sc 3d lies far down, among the s bands, which pull its lower mark down to −9.0 eV, and can pull its centre too, which comes out at −3.80 eV, so neither is given as a value.", "Part of Pa 6d lies far down, among the s bands, which pull its lower mark down to −14.2 eV, and can pull its centre too, which comes out at −5.60 eV, so neither is given as a value.", "Within 1.5 eV of the Fermi level the density of states, per eV and atom and averaged over about 0.1 eV, is highest (1.94) at +1.30 eV. It stays above half of that from +0.88 to +1.48 eV. Unaveraged, it is under 0.002, as in a gap or a very light band, from about −2.23 to −0.58 eV.", "The remaining notes are on the crystal's structure and ground state.", "The ground state's moments on protactinium are the spins alone, without the orbital moments that spin–orbit coupling brings. The real moments on protactinium, and their order, may be quite different, or they may vanish.", "The magnetic order is undecided, since an order that lay near or below parallel spins in rougher runs has no final run on this structure.", "The ground state's Fermi level lies about 0.6 eV above a gap of about 1.7 eV, with 2 electrons between them for every 16 atoms. r²SCAN puts the filled 5f levels of protactinium too high and the empty ones too low, which can close a gap, and then makes its magnetic order unreliable."]}, "run_times": {"this_property": ["Our DFT code, r²SCAN+rVV10 single point with density of states (32 atoms, 75 k-points, 405-point k-mesh for the density of states, spin-polarised): 23 min on 16 vCPUs (Intel Xeon)."]}}